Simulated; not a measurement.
{"formula": "CrGeS3", "space_group": "P2_1/m", "property": "relaxed structure and formation energy", "method": {"name": "r²SCAN+rVV10", "program": "dft", "known_error": "On layered crystals in our tests, it missed measured formation enthalpies by 0.08 eV per atom and volumes by 1.9% on average. Its competing phases and elements may have used any of our builds. Put on one zero, their energies agreed within 0.13 meV per atom in nine of ten, but about one magnetic run in fifty ended in another state."}, "notes": ["A learned potential took the relaxation's first steps, and DFT finished it. No distortion of lower symmetry was looked for, except any that an order of spins or orbitals brings, so the crystal may be unstable against one.", "The hull is built from a list of measured and predicted phases of these elements, in the same method. Most of those were relaxed by a learned potential and then loosely by DFT, which in a few left the potential's cell as it was.", "In our tests the cohesive energies of 22 transition metals missed by 0.4 eV per atom on average, and a compound carries its elements' errors in proportion.", "A label such as S1 counts that element's sites, in the structure's order.", "Its gap is called direct or indirect in the zone of the magnetic cell, which is twice as large as the crystal's primitive cell and folds its bands.", "r²SCAN+rVV10 can choose the wrong magnetic order, or give one to a crystal that really has none."], "caution": "Some of these results are doubtful; see the notes after them.", "values": {"formation_energy_eV_per_atom": -0.663, "energy_above_hull_meV_per_atom": 46, "cohesive_energy_eV_per_atom": 4.07, "band_gap_eV": 0.25, "gap_is_direct": false, "least_direct_gap_eV": 0.86, "density_g_per_cm3": 3.91, "volume_Å3_per_atom": 18.75, "magnetic_order": "antiferromagnetic", "kind_of_order_is_decided_in_this_method": true, "net_moment_μB_per_formula_unit": 0.0, "dimensions_of_bonding": 2, "is_polar": false, "nearest_neighbours_Å": {"Ge–S": 2.32, "Cr–S": 2.39}, "neighbours": {"Cr": "6 S at 2.39 to 2.43 Å [CrS₆ octahedron, angles 87 to 94°]", "Ge": "6 S at 2.32 to 2.82 Å", "S1": "1 Ge at 2.32 Å and 2 Cr at 2.39 Å", "S2": "2 Ge at 2.35 Å and 1 Cr at 2.41 Å", "S3": "3 Cr (1 at 2.42 and 2 at 2.43 Å) and 3 Ge (1 at 2.61 and 2 at 2.82 Å)"}, "shortest_distances_of_other_pairs_Å": {"Cr–Cr": 3.43, "Ge–Ge": 3.5, "Cr–Ge": 3.53}, "lowest_mixture_of_other_formulas": [{"formula": "Cr2S3", "space_group": "R-3", "share_of_atoms": 0.5, "formation_energy_eV_per_atom": -1.059, "structure_is_from": "the Materials Project"}, {"formula": "GeS2", "space_group": "I-42d", "share_of_atoms": 0.45, "formation_energy_eV_per_atom": -0.399, "structure_is_from": "the Materials Project"}, {"formula": "Ge", "share_of_atoms": 0.05}], "energy_above_that_mixture_meV_per_atom": 46}, "structure": {"cell": {"a": 6.154, "b": 3.502, "c": 8.703, "beta": 91.22}, "sites": [["Cr", "2e", 0.0748, 0.25, 0.1621], ["Ge", "2e", 0.4291, 0.25, 0.7968], ["S", "2e", 0.081, 0.25, 0.6901], ["S", "2e", 0.3929, 0.25, 0.3286], ["S", "2e", 0.7599, 0.25, 0.99]], "relaxed_in": "r²SCAN+rVV10", "before_relaxation": {"source": "a calculated one from the Alexandria database", "space_group": "P2_1/m", "cell": {"a": 6.264, "b": 3.488, "c": 9.169, "beta": 90.49}, "sites": [["Cr", "2e", 0.0705, 0.25, 0.1605], ["Ge", "2e", 0.4265, 0.25, 0.8085], ["S", "2e", 0.08, 0.25, 0.7005], ["S", "2e", 0.3862, 0.25, 0.3114], ["S", "2e", 0.7723, 0.25, 0.9927]]}}, "notes_on_the_results": {"notes": ["Through its 6 S, Cr shares edges with 4 Cr and 5 Ge, and corners with 3 Ge. Through its 6 S, Ge shares edges with 5 Cr and 4 Ge, and corners with 3 Cr.", "The strongest bonds, judged by their lengths, form layers, and the shortest contact between those is S–S at 3.68 Å.", "The formation energy is relative to antiferromagnetic bcc Cr, diamond Ge and orthorhombic S₈.", "Another structure of this formula, one built by analogy with a form of CrGeTe₃, in space group R-3, lies 17 meV per atom below the crystal. That structure has a formation energy of −0.680 eV per atom and 19.4 Å³ per atom, and is listed with 10 atoms in its primitive cell. On its own mesh of k-points, that structure's gap is 1.8 eV in r²SCAN+rVV10 (a full calculation may find another magnetic order, and a gap that differs by about 1 eV).", "Against the structure on which the magnetic orders were first compared, the lowest one's relaxation strains the crystal by up to 1.3% and shifts atoms by up to 0.08 Å.", "Calculated moments can open a gap as narrow as this crystal's in one that is really a metal, as r²SCAN's do in TaSe₂, though a real gap may also be wider."]}, "run_times": {"relaxation_and_ground_state": ["The learned potential PET-OMat, first guess at the structure, which DFT may not use (10 atoms): 9 s on 4 vCPUs (Intel Xeon).", "r²SCAN+rVV10 single point (10 atoms, 48 k-points, spin-polarised): 13 s on 4 vCPUs (AMD EPYC).", "r²SCAN+rVV10 single point, 15 runs (light settings): from 8 s (10 atoms, 240 k-points) to 17 s (20 atoms, 135 k-points, spin-polarised) on 16 vCPUs (AMD EPYC), summing to 2.9 min.", "r²SCAN+rVV10 relaxation, 7 runs (spin-polarised): from 17 s (10 atoms, 216 k-points, 2 steps) to 50 s (20 atoms, 108 k-points, 8 steps) on 16 vCPUs (AMD EPYC), summing to 3.0 min.", "r²SCAN+rVV10 single point with band energies, 4 runs (20 atoms, 108 k-points, spin-polarised): from 26 s (bands at 25 k-points) to 41 s (bands at 128 k-points) on 16 vCPUs (AMD EPYC), summing to 2.0 min.", "Together these used 2.1 vCPU-hours."]}}